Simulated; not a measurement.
{"material": "amorphous Er₀.₆Nb₀.₄O₁.₉ on GaN", "family": "amorphous insulators on GaN and silicon carbide", "design": {"channel": "GaN", "host": "Er", "guest": "Nb", "share": 0.4, "nitrogen": 0}, "what": "one cell of amorphous Er₀.₆Nb₀.₄O₁.₉", "formula": "Er20Nb14O65", "method": "Quenched from the melt with the learned potential PET-MAD, which also gave the vibrations, and relaxed with its cell in r²SCAN (our DFT code). The gap with vibrations is from one snapshot, so its difference from the gap at rest is noisy. A gap is at Γ. It passes over one filled level for every 20 anions, and up to as many empty ones that are spread over fewer than ten atoms. The optical permittivity is from r²SCAN in VASP.", "check_against_measurements": {"summary": "Barriers for holes were compared with 18 photoemission values from three groups, mostly of simple oxides on GaN. A change of insulator within one group's values was 0.63 eV off, against 1.03 eV for predicting no change, but among the metal oxides alone it was hardly better than predicting no change. Barriers for electrons failed the same check (1.6 eV off, no better than no change), and oxynitrides, the interface's own dipole and the other properties are unchecked.", "properties": {"barrier for holes": {"bar": "missed, with an error in a change of 0.63 eV, where 0.5 was allowed and predicting no change gives 1.03", "least_change_taken_as_resolved": "0.65 eV"}}, "failed": {"barrier for electrons": "an error in a change of 1.63 eV, against a bar of 0.50 and 1.60 for predicting no change"}}, "known_limit": "Against 12 measured cases on GaN and SiC, ten of this method's conduction edges were within about 0.8 eV, as often high as low. MgO's was about 3 eV too low, and that of an oxide of Al and Ti 1.5 eV too high. So a change in the barrier for electrons between insulators was no better than predicting none. Where our DFT code holds a lanthanide's 4f shell in the core, it uses pslibrary's PAW files with an added f projector. That projector was set by agreement with VASP, so a repeat in VASP isn't wholly independent.", "caveats": ["The learned potential treated Er as Y. DFT has Er with its 4f shell in the core, so the edges leave out any 4f levels.", "By our own rule, a cell is partly crystallised if its cations' strongest Bragg peak is over half a perfect crystal's. Glassy ones have 0.15 to 0.4 of it, and some lie between.", "The hybrid's gaps of these glasses can miss those of real films by about 2 eV either way. Silica's is 9.9 eV against a measured 8.9 (Afanas'ev and Stesmans, 2000), and MgO's barriers on GaN are 2.3 eV for holes and 0.1 for electrons, against a measured 1.2 and 2.8 (Supardan and colleagues, 2019)."], "quench_ps": 13.8, "partly_crystallised": false, "density_g_cm3": 6.622, "optical_permittivity_zz": 3.938, "gap_ev": {"r2scan": 3.836, "hse06": 4.948, "dielectric_dependent_pbe0": 5.757, "dielectric_dependent_pbe0_with_vibrations": 5.429}, "cations": {"Er": {"anions_around": 6.95, "median_bond_angstrom": 2.291}, "Nb": {"anions_around": 5.643, "median_bond_angstrom": 1.963}}, "largest_force_left_ev_angstrom": 0.246, "structure_from_learned_potential": {"lattice_angstrom": [[11.662, 0.0, 0.0], [0.0, 11.662, 0.0], [0.0, 0.0, 11.662]], "sites_fractional": [["Er", 0.1748, 0.3817, 0.2279], ["Er", 0.837, 0.7691, 0.3321], ["Er", 0.9087, 0.2049, 0.0664], ["Nb", 0.5317, 0.1744, 0.7266], ["Nb", 0.7488, 0.0776, 0.2605], ["O", 0.7843, 0.7853, 0.1439], ["O", 0.1208, 0.5072, 0.095], ["Er", 0.3344, 0.2076, 0.5244], ["O", 0.9071, 0.2615, 0.523], ["O", 0.1944, 0.3813, 0.8877], ["O", 0.2412, 0.8389, 0.2864], ["O", 0.3475, 0.824, 0.8753], ["O", 0.088, 0.4683, 0.6108], ["Er", 0.0867, 0.9687, 0.3407], ["O", 0.6059, 0.5756, 0.5576], ["O", 0.5393, 0.0434, 0.8124], ["O", 0.8874, 0.0044, 0.6917], ["O", 0.8056, 0.2362, 0.2387], ["Nb", 0.1809, 0.091, 0.067], ["O", 0.8479, 0.147, 0.8822], ["O", 0.2049, 0.633, 0.8684], ["O", 0.1858, 0.5503, 0.3129], ["Er", 0.7916, 0.3032, 0.759], ["O", 0.2775, 0.0402, 0.4071], ["Nb", 0.9473, 0.2837, 0.3443], ["O", 0.3543, 0.3848, 0.1802], ["Nb", 0.3635, 0.9346, 0.3168], ["Er", 0.4155, 0.9753, 0.972], ["O", 0.0936, 0.3314, 0.4052], ["O", 0.0133, 0.2967, 0.1941], ["O", 0.1251, 0.0311, 0.7768], ["O", 0.3938, 0.6072, 0.4982], ["O", 0.8525, 0.4586, 0.6624], ["O", 0.6972, 0.1894, 0.6369], ["O", 0.3926, 0.0005, 0.1771], ["Nb", 0.6538, 0.4176, 0.9795], ["Nb", 0.466, 0.4924, 0.6019], ["O", 0.9934, 0.2572, 0.7472], ["O", 0.2424, 0.1888, 0.1807], ["O", 0.9713, 0.5013, 0.8918], ["Er", 0.7812, 0.5144, 0.5032], ["O", 0.6168, 0.2613, 0.8392], ["O", 0.2192, 0.9369, 0.0305], ["O", 0.8719, 0.4289, 0.3526], ["Er", 0.4509, 0.2072, 0.1812], ["Er", 0.8578, 0.599, 0.7935], ["Nb", 0.4443, 0.5034, 0.1288], ["O", 0.7144, 0.1455, 0.4198], ["Er", 0.3959, 0.6484, 0.8982], ["O", 0.4915, 0.4769, 0.9701], ["O", 0.3358, 0.4003, 0.5408], ["Er", 0.2151, 0.544, 0.4907], ["O", 0.7871, 0.9464, 0.3571], ["O", 0.474, 0.2374, 0.3824], ["O", 0.525, 0.5596, 0.2548], ["O", 0.7208, 0.47, 0.8434], ["O", 0.5449, 0.3453, 0.6156], ["Nb", 0.6758, 0.7695, 0.0185], ["Nb", 0.039, 0.3202, 0.6042], ["O", 0.4849, 0.8485, 0.3735], ["O", 0.071, 0.7455, 0.0324], ["O", 0.1435, 0.7173, 0.5343], ["O", 0.051, 0.0263, 0.1622], ["O", 0.721, 0.6259, 0.3508], ["O", 0.8874, 0.6872, 0.5125], ["Er", 0.1657, 0.6855, 0.1836], ["Nb", 0.6027, 0.244, 0.4823], ["Er", 0.8514, 0.0669, 0.5213], ["O", 0.4281, 0.5488, 0.7398], ["O", 0.5009, 0.1247, 0.5663], ["O", 0.1654, 0.223, 0.6083], ["O", 0.7518, 0.2923, 0.0126], ["O", 0.0685, 0.1605, 0.9665], ["O", 0.9581, 0.1143, 0.3673], ["O", 0.6016, 0.0833, 0.2299], ["O", 0.3738, 0.2117, 0.723], ["O", 0.991, 0.9143, 0.501], ["O", 0.7205, 0.526, 0.0721], ["Er", 0.7027, 0.4513, 0.2479], ["Er", 0.9505, 0.8757, 0.0918], ["Er", 0.1531, 0.8258, 0.8835], ["Nb", 0.1226, 0.5107, 0.9349], ["O", 0.5078, 0.1389, 0.0257], ["O", 0.9956, 0.746, 0.7367], ["O", 0.7574, 0.7276, 0.8912], ["O", 0.0077, 0.8043, 0.2649], ["O", 0.2939, 0.1259, 0.9504], ["O", 0.6168, 0.9154, 0.9936], ["Er", 0.5388, 0.6715, 0.4021], ["Er", 0.2029, 0.2081, 0.8101], ["O", 0.5405, 0.6917, 0.0259], ["Er", 0.6668, 0.1021, 0.9591], ["O", 0.3324, 0.6141, 0.0895], ["Nb", 0.0069, 0.7718, 0.5798], ["Nb", 0.9693, 0.0509, 0.8163], ["O", 0.9701, 0.9253, 0.9122], ["O", 0.5715, 0.3647, 0.1417], ["O", 0.8112, 0.0444, 0.1076], ["O", 0.661, 0.3828, 0.4226]]}, "structure_after_r2scan": {"lattice_angstrom": [[11.794, 0.098, -0.347], [0.098, 10.347, -0.313], [-0.347, -0.313, 11.704]], "sites_fractional": [["Er", 0.1993, 0.3705, 0.2517], ["Er", 0.863, 0.7179, 0.3221], ["Er", 0.9117, 0.2229, 0.0687], ["Nb", 0.5796, 0.1671, 0.7017], ["Nb", 0.7734, 0.0827, 0.2644], ["O", 0.8045, 0.6952, 0.139], ["O", 0.1491, 0.4822, 0.0927], ["Er", 0.348, 0.2004, 0.5368], ["O", 0.9071, 0.3304, 0.5138], ["O", 0.1917, 0.349, 0.8701], ["O", 0.2346, 0.8588, 0.2849], ["O", 0.3183, 0.827, 0.8621], ["O", 0.1075, 0.4926, 0.631], ["Er", 0.0755, 0.9715, 0.3398], ["O", 0.5963, 0.5764, 0.5521], ["O", 0.6285, 0.026, 0.7716], ["O", 0.9089, 0.9735, 0.6874], ["O", 0.811, 0.2719, 0.2324], ["Nb", 0.1669, 0.0688, 0.0789], ["O", 0.8491, 0.1533, 0.8855], ["O", 0.1966, 0.6094, 0.8719], ["O", 0.1886, 0.569, 0.3118], ["Er", 0.8167, 0.3372, 0.7863], ["O", 0.2443, 0.0614, 0.4285], ["Nb", 0.9422, 0.3249, 0.3426], ["O", 0.3537, 0.3653, 0.1578], ["Nb", 0.3492, 0.9784, 0.3224], ["Er", 0.4264, 0.913, 0.0], ["O", 0.0988, 0.3369, 0.4264], ["O", 0.0249, 0.3205, 0.2088], ["O", 0.134, 0.0183, 0.7902], ["O", 0.384, 0.6386, 0.4995], ["O", 0.819, 0.5158, 0.7018], ["O", 0.729, 0.2174, 0.6446], ["O", 0.4086, 0.9833, 0.1761], ["Nb", 0.6296, 0.4198, 0.9676], ["Nb", 0.4561, 0.4928, 0.5756], ["O", 0.9738, 0.2309, 0.7037], ["O", 0.2319, 0.1501, 0.2125], ["O", 0.9567, 0.4511, 0.8915], ["Er", 0.7733, 0.515, 0.5234], ["O", 0.6237, 0.3117, 0.8254], ["O", 0.1885, 0.8875, 0.0532], ["O", 0.8727, 0.4908, 0.34], ["Er", 0.459, 0.1817, 0.1387], ["Er", 0.8762, 0.6436, 0.851], ["Nb", 0.4406, 0.5079, 0.1278], ["O", 0.7233, 0.0857, 0.4308], ["Er", 0.3812, 0.6306, 0.873], ["O", 0.4608, 0.4619, 0.9598], ["O", 0.3187, 0.4036, 0.5008], ["Er", 0.209, 0.5819, 0.49], ["O", 0.8208, 0.9141, 0.2751], ["O", 0.4355, 0.1756, 0.359], ["O", 0.4989, 0.5427, 0.281], ["O", 0.7083, 0.5595, 0.911], ["O", 0.5198, 0.3181, 0.5605], ["Nb", 0.6711, 0.7291, 0.0324], ["Nb", 0.0694, 0.3296, 0.5962], ["O", 0.4606, 0.887, 0.3961], ["O", 0.0243, 0.6921, 0.9943], ["O", 0.1276, 0.7614, 0.5534], ["O", 0.0281, 0.0326, 0.1634], ["O", 0.7014, 0.6419, 0.3654], ["O", 0.8888, 0.6885, 0.5167], ["Er", 0.168, 0.6952, 0.1665], ["Nb", 0.5886, 0.1973, 0.427], ["Er", 0.8668, 0.1155, 0.5507], ["O", 0.4181, 0.5224, 0.7202], ["O", 0.5395, 0.0891, 0.5483], ["O", 0.1925, 0.2231, 0.6344], ["O", 0.7694, 0.3472, 0.0158], ["O", 0.0701, 0.1709, 0.9789], ["O", 0.9247, 0.1349, 0.3622], ["O", 0.6165, 0.1347, 0.2551], ["O", 0.4148, 0.1782, 0.721], ["O", 0.9685, 0.939, 0.4835], ["O", 0.6091, 0.5742, 0.1023], ["Er", 0.6892, 0.4591, 0.249], ["Er", 0.924, 0.8557, 0.0894], ["Er", 0.1375, 0.8118, 0.8757], ["Nb", 0.1122, 0.4833, 0.9369], ["O", 0.53, 0.0837, 0.9894], ["O", 0.9928, 0.7463, 0.7475], ["O", 0.7785, 0.8124, 0.9367], ["O", 0.0194, 0.7854, 0.2459], ["O", 0.3021, 0.1028, 0.9919], ["O", 0.6295, 0.888, 0.0924], ["Er", 0.5326, 0.6963, 0.409], ["Er", 0.2637, 0.1678, 0.8189], ["O", 0.5278, 0.7399, 0.9388], ["Er", 0.6937, 0.0173, 0.9494], ["O", 0.3491, 0.6503, 0.0895], ["Nb", 0.9859, 0.806, 0.5959], ["Nb", 0.9793, 0.0614, 0.8193], ["O", 0.9772, 0.9367, 0.9245], ["O", 0.5729, 0.3496, 0.1178], ["O", 0.8076, 0.0585, 0.0999], ["O", 0.6654, 0.355, 0.406]]}, "run_times": ["r²SCAN and HSE06 on the channel's crystal in our DFT code (4 atoms): 11 s on 16 vCPUs (Intel Xeon).", "melt, quench and vibrations of the glass with PET-MAD, 6 runs (99 atoms): 992 to 2,217 s each on 4 vCPUs (AMD EPYC, Intel Xeon).", "r²SCAN relaxation of the glass in our DFT code, 6 runs (99 atoms): 224 to 645 s each on 16 vCPUs (AMD EPYC, Intel Xeon).", "levels of the glass in our DFT code, once with HSE06 and twice with dielectric-dependent PBE0, 6 runs (99 atoms): 274 to 378 s each on 16 vCPUs (AMD EPYC).", "melt and quench of the insulator on the channel with PET-MAD, 10 runs (281 atoms): 888 to 5,914 s each on 16 vCPUs (AMD EPYC, Intel Xeon).", "r²SCAN relaxation of the stack in our DFT code, 10 runs (371 atoms): 535 to 1,474 s each on 16 vCPUs (AMD EPYC, Intel Xeon)."]}